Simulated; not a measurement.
{"formula": "MnPd2Zn", "space_group": "Pmmm", "property": "relaxed structure and formation energy", "method": {"name": "r²SCAN", "program": "dft", "known_error": "On magnetic metals in our tests, it missed measured formation enthalpies by 0.08 eV per atom and volumes by 2% on average. Its competing phases and elements may have used any of our builds. Put on one zero, their energies agreed within 0.13 meV per atom in nine of ten, but about one magnetic run in fifty ended in another state."}, "notes": ["A learned potential took the relaxation's first steps, and DFT finished it. No distortion of lower symmetry was looked for, except any that an order of spins or orbitals brings, so the crystal may be unstable against one.", "The hull is built from a list of measured and predicted phases of these elements, in the same method. Most of those were relaxed by a learned potential and then loosely by DFT, which in a few left the potential's cell as it was.", "In our tests the cohesive energies of 22 transition metals missed by 0.4 eV per atom on average, and a compound carries its elements' errors in proportion.", "The states at the Fermi level are averaged over about 0.1 eV.", "The formation energy is relative to antiferromagnetic δ-Mn (lower in r²SCAN than its usual form), fcc Pd (ferromagnetic in r²SCAN, unlike the real metal; the moments lower that metal by about 10 meV per Pd atom) and hcp Zn.", "r²SCAN can give a metal moments that are too large, or that the real one lacks, and can choose the wrong order."], "caution": "Some of these results are doubtful; see the notes after them.", "structure": {"cell": {"a": 2.873, "b": 3.472, "c": 5.756}, "sites": [["Mn", "1a", 0, 0, 0], ["Pd", "2t", 0.5, 0.5, 0.2534], ["Zn", "1c", 0, 0, 0.5]], "relaxed_in": "r²SCAN", "before_relaxation": {"source": "a calculated one from the Alexandria database", "space_group": "P4/mmm", "cell": {"a": 3.17, "c": 5.873}, "sites": [["Mn", "1a", 0, 0, 0], ["Pd", "2h", 0.5, 0.5, 0.2532], ["Zn", "1b", 0, 0, 0.5]]}}, "values": {"formation_energy_eV_per_atom": -0.562, "energy_above_hull_meV_per_atom": 8, "cohesive_energy_eV_per_atom": 3.79, "band_gap_eV": 0.0, "states_at_fermi_level_per_eV_per_atom": 0.22, "unenhanced_sommerfeld_coefficient_mJ_per_K2_per_mol_of_atoms": 0.51, "density_g_per_cm3": 9.63, "volume_Å3_per_atom": 14.36, "magnetic_order": "antiferromagnetic", "kind_of_order_is_decided_in_this_method": true, "net_moment_μB_per_formula_unit": 0.0, "dimensions_of_bonding": 3, "is_polar": false, "nearest_neighbours_Å": {"Pd–Zn": 2.66, "Mn–Pd": 2.68}, "neighbours": {"Mn": "8 Pd at 2.68 Å, 2 Mn at 2.87 Å and 2 Zn at 2.88 Å [cuboctahedron]", "Pd": "4 Zn at 2.66 Å, 4 Mn at 2.68 Å and 4 Pd (1 at 2.84, 2 at 2.87 and 1 at 2.92 Å) [cuboctahedron]", "Zn": "8 Pd at 2.66 Å, 2 Zn at 2.87 Å and 2 Mn at 2.88 Å [cuboctahedron]"}, "lowest_mixture_of_other_formulas": [{"formula": "MnPd", "space_group": "P4/mmm", "share_of_atoms": 0.5, "formation_energy_eV_per_atom": -0.544, "structure_is_from": "the Materials Project"}, {"formula": "PdZn", "space_group": "P4/mmm", "share_of_atoms": 0.5, "formation_energy_eV_per_atom": -0.596, "structure_is_from": "the Materials Project"}], "energy_above_that_mixture_meV_per_atom": 8}, "notes_on_the_results": {"notes": ["The crystal's relaxation began in space group P4/mmm with 4 atoms in the primitive cell, and didn't keep that symmetry.", "Another structure of this formula, one from the Materials Project in space group I4/mmm, lies 4 meV per atom below the crystal, which counts as a tie, and has nearly the same volume.", "Against the structure on which the magnetic orders were first compared, the lowest one's relaxation strains the crystal by up to 9.9%.", "Its electrons could fill whole bands, but these overlap the next by at least 1.43 eV."]}, "run_times": {"relaxation_and_ground_state": ["The learned potential PET-OMat, first guess at the structure, which DFT may not use (4 atoms): 11 s on 4 vCPUs (AMD EPYC).", "r²SCAN single point, 9 runs (spin-polarised): from 6 s (4 atoms, 150 k-points) to 26 s (16 atoms, 128 k-points, light settings) on 4 vCPUs (AMD EPYC), summing to 1.9 min.", "r²SCAN single point, 2 runs (8 atoms, 1,792 k-points, spin-polarised): 21 to 25 s each on 16 vCPUs (AMD EPYC).", "r²SCAN relaxation (4 atoms, 648 k-points, spin-polarised, 6 steps): 16 s on 4 vCPUs (AMD EPYC).", "r²SCAN relaxation, 5 runs (spin-polarised): from 12 s (8 atoms, 320 k-points, 4 steps) to 36 s (8 atoms, 1,792 k-points, 5 steps) on 16 vCPUs (AMD EPYC), summing to 92 s.", "r²SCAN single point with band energies (8 atoms, 1,792 k-points, bands at 307 k-points, spin-polarised): 44 s on 16 vCPUs (AMD EPYC).", "Together these used 58 vCPU-minutes."]}}